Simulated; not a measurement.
{"formula": "C13H7ClN2O2", "space_group": "P-1", "property": "effective masses", "method": {"name": "r²SCAN+rVV10 without spin–orbit coupling or phonons, as the bare bands' conductivity masses, averaged over each edge's carriers at 300 K", "program": "The DFT code and BoltzTraP2 26.3.1"}, "notes": ["A carrier's mass is the harmonic mean over directions.", "The distance to the next band is the least at one k-point, among the states within 0.1 eV of the edge.", "Values are capped at 50 mₑ. A heavier mass is only rough, and the interpolation's noise can make it far too light.", "Coordinates of k are in the reciprocal axes of the conventional cell.", "The remaining notes are on the crystal's structure and ground state.", "In a crystal of molecules, the gap in r²SCAN+rVV10 was typically 35 to 45% narrower than by G₀W₀ in our tests."], "values": {"electron_mass_mₑ": 6.3, "electron_masses_by_direction_mₑ": {"at 13° from b": 2.6, "at 12° from a": 14, "at 11° from the normal to the ab plane": "over 50"}, "electron_density_of_states_mass_mₑ": 7.7, "effective_density_of_conduction_states_at_300_K_per_cm3": 5.3e+20, "conduction_bottom_at": "zone-boundary point k = (0, 0.5, −0.5)", "distance_to_the_next_conduction_band_eV": 0.07, "hole_mass_mₑ": 4.6, "hole_masses_by_direction_mₑ": {"along a": 1.8, "at 18° from c": 15, "at 15° from the normal to the ac plane": "over 50"}, "hole_density_of_states_mass_mₑ": 6.5, "effective_density_of_valence_states_at_300_K_per_cm3": 4.1e+20, "valence_top_at": "zone-boundary point k = (0, 0.5, −0.5)", "distance_to_the_next_valence_band_eV": 0.24}, "structure": {"cell": {"a": 7.135, "b": 7.916, "c": 10.106, "alpha": 101.6, "beta": 98.23, "gamma": 107.25}, "sites": [["C", "2i", 0.1224, 0.2971, 0.475], ["C", "2i", 0.2331, 0.8665, 0.9127], ["C", "2i", 0.2381, 0.0238, 0.0067], ["C", "2i", 0.2353, 0.7101, 0.9556], ["C", "2i", 0.2425, 0.375, 0.6073], ["C", "2i", 0.2447, 0.0304, 0.1466], ["C", "2i", 0.2449, 0.7186, 0.0942], ["C", "2i", 0.2468, 0.5645, 0.4141], ["C", "2i", 0.2501, 0.8757, 0.1882], ["C", "2i", 0.2489, 0.5769, 0.1684], ["C", "2i", 0.2566, 0.84, 0.3263], ["C", "2i", 0.3671, 0.5566, 0.6437], ["C", "2i", 0.3706, 0.6545, 0.5445], ["H", "2i", 0.0231, 0.1559, 0.4457], ["H", "2i", 0.2231, 0.8637, 0.8042], ["H", "2i", 0.2338, 0.1438, 0.9722], ["H", "2i", 0.2268, 0.5852, 0.8835], ["H", "2i", 0.2404, 0.1511, 0.2173], ["H", "2i", 0.464, 0.6174, 0.7456], ["H", "2i", 0.47, 0.7944, 0.5655], ["O", "2i", 0.2664, 0.9422, 0.4357], ["O", "2i", 0.2578, 0.4265, 0.125], ["N", "2i", 0.1236, 0.392, 0.3801], ["N", "2i", 0.2481, 0.6558, 0.3076], ["Cl", "2i", 0.2384, 0.2446, 0.7264]], "relaxed_in": "r²SCAN+rVV10", "starting_structure": "a measured one from the Crystallography Open Database"}, "ground_state": {"method": "r²SCAN+rVV10", "program": "dft", "energy_above_hull_meV_per_atom": 290, "magnetic_order": "none"}, "notes_on_the_results": {"notes": ["Electrons, whose edge lies at the zone-boundary point k = (0, 0.5, −0.5): 2.60 mₑ at 13° from b, 14.0 at 12° from a and 54 at 11° from the normal to the ab plane, with a harmonic mean of 6.32. Their density-of-states mass, with all bands and valleys, is 7.69 mₑ. At the edge's own wavevector, the next band lies 0.17 eV higher. Among the states within 0.1 eV of the edge, that vertical distance falls to about 0.07 eV.", "Holes, whose edge lies at the zone-boundary point k = (0, 0.5, −0.5): 1.75 mₑ along a, 15.2 at 18° from c and 140 at 15° from the normal to the ac plane, with a harmonic mean of 4.64. Their density-of-states mass, with all bands and valleys, is 6.46 mₑ. At the edge's own wavevector, the next band lies 0.36 eV lower. Among the states within 0.1 eV of the edge, that vertical distance falls to about 0.24 eV.", "The remaining notes are on the crystal's structure and ground state.", "Its volume ends 7% smaller than in the measured structure from which it began. The calculation leaves out thermal and zero-point expansion."], "on_the_method": {"known_error": "We have no test on crystals of molecules or on bands as narrow as its electrons' and holes', whose masses depend strongly on the functional, and whose real carriers often hop as small polarons."}}, "run_times": {"this_property": ["r²SCAN+rVV10 single point with band energies, 5 runs (50 atoms, 24 k-points): from 8 s (bands at 1 k-point) to 53 s (bands at 320 k-points) on 16 vCPUs (AMD EPYC), summing to 2.5 min.", "BoltzTraP2, band interpolation and Boltzmann transport (50 atoms, 5 bands, 325 irreducible k-points): 4 s on 4 vCPUs (AMD EPYC).", "Together these used 40 vCPU-minutes."]}}